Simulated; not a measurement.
{"formula": "Tl2CeBr6", "space_group": "R-3", "property": "electric field gradients and quadrupole couplings", "method": {"name": "r²SCAN+rVV10", "program": "dft", "known_error": "In our tests on 74 crystals, 83 quadrupole couplings of various elements lay typically 10% from the measured ones, and within 25% four times in five, though small ones can be far off."}, "notes": ["The gradients are for atoms at rest. Vzz is the tensor's principal value of largest size. A coupling is the size of eQVzz/h, for the isotope's tabulated quadrupole moment Q (Stone, IAEA, INDC(NDS)-0833, 2021).", "Spin–orbit coupling is left out, which can move the gradients at and beside Tl and Ce. In our tests it moved some heavy elements' by next to nothing, and Bi's in Bi₂Se₃ by over half.", "We haven't compared a gradient at Tl with measurement, so the known error doesn't cover it.", "The remaining notes are on the crystal's structure and ground state.", "r²SCAN leaves the 4f electron of trivalent Ce at the Fermi level, which can make an insulator a metal. A partly filled 4f shell has several states in r²SCAN, and a calculation can end in one that is up to 0.1 eV per atom above the lowest.", "Without spin–orbit coupling, the gap in r²SCAN+rVV10 of a halide of Tl or Pb is typically about 10% too narrow."], "caution": "The crystal's structure or ground state is in some doubt; see the notes after the results.", "values": {"sites": {"Tl": {"Vzz_1e21_V_per_m2": 5.07, "asymmetry": 0.0}, "Ce": {"Vzz_1e21_V_per_m2": 4.89, "asymmetry": 0.0}, "Br": {"Vzz_1e21_V_per_m2": 3.65, "asymmetry": 0.28, "Vzz_axis": "at 17° to its shortest bond (to Ce)", "isotope": "79Br", "quadrupole_coupling_size_MHz": 27.2, "highest_NQR_line_MHz": 13.8}}}, "structure": {"cell": {"a": 7.719, "c": 17.851}, "sites": [["Tl", "6c", 0, 0, 0.2734], ["Ce", "3a", 0, 0, 0], ["Br", "18f", 0.092, 0.3349, 0.086]], "relaxed_in": "r²SCAN+rVV10", "starting_structure": "a calculated one, made by putting other elements into a structure from the Materials Project or the Crystallography Open Database and relaxing it with the learned potential PET-OMat"}, "ground_state": {"method": "r²SCAN+rVV10", "program": "dft", "energy_above_hull_meV_per_atom": 18, "magnetic_order": "none"}, "notes_on_the_results": {"notes": ["By Löwdin's projections, Br's p orbital along the axis of Vzz holds 1.71 electrons, and the two across it 1.79 each on average. These counts move charge from anions to cations, so they compare only between sites with like neighbours, and to about 0.03 electron. In our tests an imbalance of under 0.2 electron followed the gradient poorly.", "The remaining notes are on the crystal's structure and ground state.", "The crystal's relaxation moved far from the starting structure.", "Another structure of this formula, one from Alexandria in space group P2_1/c, lies 10 meV per atom below the crystal.", "Its Ce comes out tetravalent, with no moment, which is doubtful in a compound without N, O, F or Cl: in our tests Ce was trivalent in all 30 such compounds that had a gap and a measured structure, though most of their formulas ask for that. So the real crystal, if it exists, may have moments on Ce, and then a narrower gap or none, whatever the method's usual error."]}, "run_times": {"this_property": ["r²SCAN+rVV10 single point with electric field gradients (9 atoms, 5×5×5 k-mesh): 91 s on 4 vCPUs (Intel Xeon).", "r²SCAN+rVV10 single point (9 atoms, 5×5×5 k-mesh): 80 s on 4 vCPUs (Intel Xeon).", "Together these used 11 vCPU-minutes."]}}